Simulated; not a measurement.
{"formula": "Sc3ZrO", "space_group": "Cm", "property": "surface energy and work function", "of": {"face": "(1 0 0)", "terminations": ["O, with Zr at 1.16 Å beneath it as cut", "Sc3Zr, with O at 1.34 Å and Sc at 2.46 Å beneath it as cut"]}, "method": {"name": "r²SCAN on a slab", "program": "dft", "known_error": "In our r²SCAN tests on four faces of Fe and Ni, work functions were 0.25 to 1.0 eV too low, and Fe's mean surface energy matched measurement; other magnets' are untested."}, "notes": ["The slab was started in the crystal's magnetic order, and no other was tried at the face.", "The surface stress is rough: in our test on one face of a metal, it went from 0.8 to 1.9 N/m with the mesh and the thickness.", "The moments are sizes, for each element's outermost atoms, however deep those lie. Each is within a sphere whose radius is about 0.4 of its atom's shortest bond, so a change in that bond at the face changes the value by that alone.", "The slab's two sides differ, so its energy and stress are their means, and any pair of numbers is in the order of the terminations.", "The slab is bare and stoichiometric. A learned potential (PET-OMat) chose its cut and starting positions, from which r²SCAN relaxed it, with its middle held. A reconstruction may have been missed, and no other thickness was tried.", "The remaining notes are on the crystal's structure and ground state.", "r²SCAN can give a metal moments that are too large, or that the real one lacks, and can choose the wrong order."], "structure": {"cell": {"a": 10.369, "b": 6.43, "c": 5.758, "beta": 90.08}, "sites": [["Sc", "2a", 0, 0, 0], ["Sc", "2a", 0.2385, 0, 0.6424], ["Sc", "4b", 0.0004, 0.2483, 0.4583], ["Sc", "4b", 0.2515, 0.2514, 0.1649], ["Zr", "2a", 0.5039, 0, 0.9431], ["Zr", "2a", 0.7605, 0, 0.6494], ["O", "2a", 0.1305, 0, 0.3104], ["O", "2a", 0.8724, 0, 0.3078]], "relaxed_in": "r²SCAN", "starting_structure": "a calculated one from the Alexandria database", "slab": {"atoms": 40, "thickness_A": 10.4, "surface_cell": {"a": 5.76, "b": 12.86, "gamma": 89.9}}}, "values": {"mean_surface_energy_J_per_m2": 1.46, "work_function_eV": [3.71, 3.91], "mean_tensile_surface_stress_averaged_over_directions_N_per_m": 0.1, "outer_atoms_move_out_from_slab_middle_A": [{"O": -0.34}, {"Zr": -0.15, "Sc": -0.06}], "moment_within_spheres_of_topmost_atoms_μB": [{"Zr": 0.13}, {"Zr": 0.92}], "their_moment_within_spheres_in_the_crystal_μB": [{"Zr": 0.17}, {"Zr": 0.52}]}, "ground_state": {"method": "r²SCAN", "program": "dft", "energy_above_hull_meV_per_atom": 34, "magnetic_order": "antiferromagnetic"}, "notes_on_the_results": {"notes": ["The cut breaks 16.2 Sc–Sc (3.08 to 3.34 Å), 16.2 Sc–Zr (3.15 to 3.33 Å) and 8.1 Sc–O (2.21 to 2.25 Å) bonds per nm², for the two new faces together.", "Another cut of this face gives 1.47 J/m², as the mean of its two sides."]}, "run_times": {"this_property": ["The learned potential PET-OMat, first guess at the structure, which DFT may not use (20 atoms): 9 s on 4 vCPUs (AMD EPYC).", "The learned potential PET-OMat, screening and relaxations of candidate slabs, 4 runs: from 61 s (at most 96 atoms, 1 face) to 3.0 min (at most 96 atoms, 12 faces) on 16 vCPUs, summing to 6.5 min.", "r²SCAN relaxation in a fixed cell, 5 runs (spin-polarised, cell with vacuum): from 2.7 min (40 atoms, 24 k-points, 5 steps) to 31 min (80 atoms, 12 k-points, 8 steps) on 16 vCPUs, summing to 56 min.", "r²SCAN single point, 8 runs (spin-polarised): from 3.6 min (20 atoms, 90 k-points, cell with vacuum) to 18 min (40 atoms, 45 k-points, cell with vacuum) on 16 vCPUs, summing to 75 min.", "r²SCAN single point (80 atoms, 25 k-points, spin-polarised, cell with vacuum): 16 min on 32 vCPUs (AMD EPYC).", "r²SCAN single point (40 atoms, 270 k-points, spin-polarised): 17 s on one H100 GPU.", "Together these used 45 vCPU-hours and 17 s of an H100.", "These runs were for 5 cuts of its faces together."]}}